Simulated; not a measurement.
{"formula": "Sr2Bi2O2Se3", "space_group": "C2/m", "property": "point defect", "of": {"defect": "Bi vacancy"}, "method": {"name": "r²SCAN supercell at one k-point, searched from several starting structures in PBEsol, corrected for its size, and set against HSE06's band edges", "program": "VASP 6.6.1, with our DFT code for the band edges and the permittivity, and pydefect 0.10.1 for the correction", "known_error": "This sort of defect wasn't checked systematically, but donors' levels deeper than 0.1 eV were 0.4 eV from measured ones on average, and anion vacancies' 0.6 eV, and localised holes were up to 0.8 eV too deep; formation energies were 0.5 eV off for Schottky and Frenkel pairs, nearly all in halides, and a like calculation of neutral oxygen vacancies was 0.8 eV off."}, "notes": ["Charges from +3 to −3 were calculated, in a supercell of 54 atoms whose images lie 10.2 Å apart. There, at one mean-value k-point, away from Γ, VASP relaxed 42 defect structures with PBEsol, and then, with r²SCAN, the best at each charge that the defect held. A relaxation stops, often at its first step in the second functional, once it is predicted to gain under 4 meV more in the first or 8 meV in the second, and that gain is counted. One that runs out of steps may have up to 50 meV left. The size correction (after Kumagai and Oba) uses a static permittivity of 12 to 83 by axis.", "At a charge of −1 or above, the vacancy's holes can bond the anions around it in many ways. So further starting structures brought those anions together, or moved one towards the empty site. The most promising new structures, if any, were also relaxed in r²SCAN, and count where it finds them clearly lower. A still lower one isn't ruled out.", "Only the nearest neighbours are listed, so longer bonds may be left out.", "The remaining notes are on the crystal's structure and ground state.", "Without spin–orbit coupling, the gap in r²SCAN of a compound of Pb, Bi or Po can be far wider than the real one, as it is in PbTe and Bi₂Te₃.", "With spin–orbit coupling a gap in r²SCAN is usually too narrow, so it needn't be nearer the real one than the gap without."], "caution": "Some of these results are doubtful; see the notes after them.", "structure": {"cell": {"a": 13.566, "b": 4.101, "c": 9.581, "beta": 123.17}, "sites": [["Sr", "4i", 0.1069, 0, 0.3977], ["Bi", "4i", 0.3086, 0, 0.8624], ["O", "4i", 0.3126, 0, 0.6479], ["Se", "2a", 0, 0, 0], ["Se", "4i", 0.3714, 0, 0.2858]], "relaxed_in": "r²SCAN", "starting_structure": "a measured one from the Crystallography Open Database"}, "values": {"host_band_gap_eV": 1.69, "stable_charges": [1, -2, -3], "further_charges_may_be_stable": true, "transition_levels": [{"charges": "+1/-2", "above_valence_band_eV": 0.51, "below_conduction_band_eV": 1.18}, {"charges": "-2/-3", "above_valence_band_eV": 0.67, "below_conduction_band_eV": 1.02, "kind": "hole localised at the defect"}], "formation_energy_with_fermi_level_at_valence_band_top_eV": {"+3": 1.41, "+1": 1.39, "-1": 2.48, "-2": 2.92, "-3": 3.58}, "formation_energy_with_fermi_level_in_mid_gap_eV": 1.05, "growth_for_these_energies": {"favours_the_defect": "most", "chemical_potentials_from_elements_at_0_K_eV": {"Bi": -0.99}, "in_equilibrium_with": ["solid SrSe from the Materials Project", "solid SrBiSe₃ from the Materials Project", "solid SrSeO₃ from the Materials Project"]}, "opposite_growth": {"chemical_potentials_from_elements_at_0_K_eV": {"Bi": 0.0}, "in_equilibrium_with": ["elemental Bi"], "adds_to_formation_energy_eV": 1.0}, "unpaired_electrons": {"+1": 0, "-2": 1, "-3": 0}, "capture_of_a_carrier": {"charge_before": -2, "captures": "electron", "zero_phonon_line_eV": 1.02, "relaxation_energy_eV": 0.65, "mean_phonon_energy_meV": 27, "huang_rhys_factor": 24.3, "classical_barrier_to_nonradiative_capture_eV": 0.05, "emission_peak_if_radiative_eV": null, "emission_width_at_300_K_eV": null}}, "ground_state": {"method": "r²SCAN", "program": "our DFT code", "energy_above_hull_meV_per_atom": 0, "magnetic_order": "none"}, "notes_on_the_results": {"notes": ["Aligned by the mean electrostatic potential, HSE06's valence-band top lies 0.18 eV below r²SCAN's, and its conduction-band bottom 0.03 eV above r²SCAN's, whose gap is 1.48 eV with the supercell's settings. These values leave out spin–orbit coupling, which narrows the ground state's gap by 0.45 eV. Unless it is said below, a deep level stays put while those edges move, so its depth changes by that edge's shift.", "The level (+1/−2) is where those two charges cross, but the charge 0 may be stable between them, since its hole might trap itself in so polar a crystal, and no distortion that would trap it was calculated. The charge of +1 may not be stable at all, since the state at a charge of 0 may lie lower. At the level (−2/−3) the hole is localised on a single O (one with 3 Sr neighbours). Its energy is taken from the orbital that it empties, in the distorted cell with that orbital filled, since r²SCAN would spread it out, and moves with the valence-band top from r²SCAN to HSE06.", "At a charge of −3, its nearest O (at first 2.08 Å away) moves about 0.35 Å outwards. At a charge of +1, one Se atom nearby moves 2.6 Å, into the empty site, and then has 1 O at 1.78 Å and 1 Se at 2.48 Å. At a charge of −2 the defect has the localised hole. 82% of its orbital is on one O. The O's 3 bonds to Sr, of 2.24 Å, lengthen by between 0.14 and 0.17 Å.", "At a charge of +3 it or the atoms near it can rearrange, but the best such structure that was found misses being stable by 0.02 eV where it comes nearest: one Se atom nearby moves 3.2 Å, into the empty site, and then has 1 O at 1.73 Å and 2 Se at 2.41 Å.", "At a charge of −2 the defect can capture an electron from the conduction-band bottom, which frees 1.02 eV. The atoms then move, by 3.4 amu^½ Å in mass-weighted distance, and give 0.65 eV to phonons, so the emission peaks at 0.37 eV. Of that relaxation, 0.19 eV is the correction for the cell's size, mostly for the ions' polarisation beyond it. The motion and its forces are only those within the cell. By the forces that set off that motion, the phonons' mean energy is 27 meV, and so the Huang–Rhys factor is 24. That makes the band 0.31 eV wide at half its height in the cold, and 0.45 eV at 300 K. The two states' parabolas cross 0.05 eV up, which is the classical barrier to capture without light. Any error in HSE06's gap passes into these energies. Stiff modes rule the phonons' mean energy, so the Huang–Rhys factor is a lower bound. By these energies so much of what the capture frees goes to phonons that it would hardly give light, so its peak and width are only for information. In our tests in GaN, this method's emission peaks were 0.15 to 0.9 eV too low.", "These further numbers aren't settled. By r²SCAN's own states, at +3, +2, +1, 0, −1, −2 and −3, without the trapped one, (0/−1) lies 0.13 eV inside the valence band, and (+1/−1) lies 0.55 eV above the valence-band top.", "O₂ is taken as no richer than at 1000 K and 1 bar, and all else is at 0 K. With the Fermi level less than 0.50 eV below the conduction-band bottom its energy is below zero, so it would form until it had pushed the Fermi level back.", "The remaining notes are on the crystal's structure and ground state.", "The crystal's relaxation began in space group P2_1/c with 18 atoms in the primitive cell, and ended within 0.03 Å of the higher symmetry of space group C2/m."]}, "run_times": {"this_property": ["Our DFT code, r²SCAN single point (9 atoms, 48 k-points): 8 s on 4 vCPUs (AMD EPYC).", "Our DFT code, HSE06 single point with band energies (9 atoms, 81 k-points, bands at 5 k-points): 2.6 min on 16 vCPUs (AMD EPYC).", "Our DFT code, r²SCAN single point with band energies (9 atoms, 108 k-points, bands at 4 k-points): 24 s on 4 vCPUs (AMD EPYC).", "Our DFT code, r²SCAN DFPT Γ-point phonons, permittivity and Born charges with their ground state (9 atoms, 81 k-points, 375-point k-mesh for the density and further k-points of its own for the field's response): 1.9 min on 16 vCPUs (AMD EPYC).", "pydefect, finite-size charge corrections, 52 runs: 2 to 5 s each on 4 vCPUs (AMD EPYC), summing to 2.9 min.", "Its runs, timed or not, include those on the perfect crystal, and any on an element, but not those behind its hull of competing phases."]}}